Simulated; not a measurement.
{"guest": "Ag", "face": "Ni(111)", "about": "Ag in place of Ni, from the face inwards. That bears on whether it gathers at the face of a growing film of Ni, or is buried in it.", "method": "Plane-wave PAW DFT in VASP 6.6.1, with its usual datasets at 450 eV. rev-vdW-DF2 made the structures, from the proposals of the learned potential PET-MAD. RPBE, BEEF-vdW and r²SCAN+rVV10 are single points on those, with all lengths scaled to each one's own lattice. The face is an ideal one, in a small cell with no other defect, and energies are electronic unless they say otherwise. The slab is Ni54, 10.1 Å thick with its lowest 18 atoms held, in a cell of 0.48 nm² by 23.6 Å. Its k-mesh is 3×3 for structures and 5×5 for energies, which are extrapolated from a Gaussian smearing of 0.2 eV, and have a dipole correction. The slab is a ferromagnet in every run, and rev-vdW-DF2's nonlocal term has its form for spin. Against rev-vdW-DF2's, lengths are +1.8% in RPBE, +1.2% in BEEF-vdW, -0.6% in r²SCAN+rVV10. The guest is counted from solid Ag, and the atom that it replaces from ferromagnetic solid Ni.", "search": "One Ni atom was replaced in each of 3 of its planes. At each site, PET-MAD relaxed 32 starts up to 1.5 Å off the site, and DFT the lowest one or two that stayed within 2.4 Å of it and left the other atoms on theirs. Any structure in which whole planes of the film had slid was set aside, even if lower, since these values are for the unfaulted film. The guest may be lower between the atoms, on top of the face, or where a neighbour has filled the site, none of which is sought here, and nor is any barrier.", "known_errors": ["Our check against measurements, mostly quoted ones, had only lone atoms in pure metals, with no halogen and only two on a lattice site. It added the interstitials' zero-point energies. For the deepest H's energy against the enthalpy of solution in the bulk, in 14 cases (H), rev-vdW-DF2 was off by a mean 0.11 eV (24% of their mean size), and by 21% in the changes between them, which met our mark. The first figure is 42% in RPBE, 52% in BEEF-vdW and 23% in r²SCAN+rVV10. For the face's state against the deepest, beside the enthalpy of segregation, in 15 cases (C, S, Si and H), rev-vdW-DF2 was off by a mean 0.29 eV (23% of their mean size), and by 56% in the changes between them, which missed our mark. The first figure is 25% in RPBE, 25% in BEEF-vdW and 30% in r²SCAN+rVV10. Those on a lattice site were off by 0.70 eV (50%) and 0.75 eV (79%), against measurements that we had marked beforehand as weak.", "In random samples, the differences between a case's states and tops moved by a mean 0.01 eV (1% of their mean size) and at most 0.10 eV, in 174 cases, with two more k-points each way in rev-vdW-DF2. Lone atoms' formation energies then moved by a mean 0.01 eV (1% of their mean size) and at most 0.14 eV, in 171 cases. The Bader charges' grid wasn't tested.", "Our DFT code, a second code with its own datasets, differed on the energies between states and tops by a mean 0.02 eV (1% of their mean size) and at most 0.14 eV, in 122 cases, and in r²SCAN+rVV10 by a mean 0.02 eV (1% of their mean size) and at most 0.15 eV, in 122 cases. It didn't repeat the formation energies.", "On lattice sites, a larger slab moved those differences in rev-vdW-DF2 by a mean 0.11 eV (13% of their mean size) and at most 0.53 eV, in 18 cases, and the formation energies by a mean 0.09 eV (5% of their mean size) and at most 0.59 eV, in 20 cases.", "Between the atoms, a larger slab moved those differences in rev-vdW-DF2 by a mean 0.08 eV (4% of their mean size) and at most 0.37 eV, in 9 cases, and the formation energies by a mean 0.05 eV (4% of their mean size) and at most 0.20 eV, in 9 cases.", "With three times the starts, on the same potential, 1 of 119 states and 1 of 15 tops were new or over 0.05 eV lower."], "sites": [{"site_under_the_outermost_atoms_Å": 0.0, "the_guest_lies": "in the site", "formation_energy_eV": {"rev-vdW-DF2": 0.09, "RPBE": 0.1, "BEEF-vdW": 0.13, "r²SCAN+rVV10": 0.21, "range": "0.12 eV, 91% of their mean size", "signs": "agree"}, "energy_over_that_at_4.0_Å_eV": {"rev-vdW-DF2": -1.08, "RPBE": -1.07, "BEEF-vdW": -1.1, "r²SCAN+rVV10": -1.13, "range": "0.06 eV, 5% of their mean size", "signs": "agree"}, "in_rev-vdW-DF2": {"move_off_the_site_Å": 0.52, "height_over_the_clean_face's_outermost_atoms_Å": 0.52, "nearest_neighbours_Å": {"Ni": [2.57, 2.57, 2.57, 2.57, 2.57, 2.57, 2.85, 2.85, 2.85]}, "bader_charge_e": -0.11, "largest_move_of_a_film_atom_Å": 0.05, "change_of_the_cell's_moment_μB": -1.0, "it_and_its_neighbours_Å": "Ag 0.00 0.00 0.52; Ni 1.26 2.18 0.00; Ni -2.52 0.00 0.00; Ni -1.26 2.18 0.00; Ni 2.52 0.00 0.00; Ni -1.26 -2.18 0.00; Ni 1.26 -2.18 0.00; Ni 1.22 0.71 -1.96; Ni -1.22 0.71 -1.96; Ni 0.00 -1.41 -1.96"}}, {"site_under_the_outermost_atoms_Å": 2.0, "the_guest_lies": "in the site", "formation_energy_eV": {"rev-vdW-DF2": 1.19, "RPBE": 1.19, "BEEF-vdW": 1.24, "r²SCAN+rVV10": 1.32, "range": "0.13 eV, 11% of their mean size", "signs": "agree"}, "energy_over_that_at_4.0_Å_eV": {"rev-vdW-DF2": 0.02, "RPBE": 0.01, "BEEF-vdW": 0.01, "r²SCAN+rVV10": -0.03, "range": "0.05 eV, of values near zero", "signs": "too near zero to tell"}, "in_rev-vdW-DF2": {"move_off_the_site_Å": 0.06, "height_over_the_clean_face's_outermost_atoms_Å": -1.94, "nearest_neighbours_Å": {"Ni": [2.52, 2.52, 2.52, 2.52, 2.52, 2.52, 2.55, 2.55, 2.55, 2.56, 2.56, 2.56]}, "bader_charge_e": -0.13, "largest_move_of_a_film_atom_Å": 0.16, "change_of_the_cell's_moment_μB": -1.0, "it_and_its_neighbours_Å": "Ag 0.00 0.00 -1.94; Ni -1.26 -2.18 -1.95; Ni -2.52 0.00 -1.95; Ni 1.26 -2.18 -1.94; Ni 1.26 2.18 -1.95; Ni 2.52 0.00 -1.94; Ni -1.26 2.18 -1.95; Ni -1.27 -0.73 0.15; Ni 0.00 1.47 0.15; Ni 1.27 -0.74 0.15; Ni 0.00 -1.46 -4.04; Ni -1.26 0.73 -4.04; Ni 1.26 0.73 -4.04"}}, {"site_under_the_outermost_atoms_Å": 4.0, "the_guest_lies": "in the site", "formation_energy_eV": {"rev-vdW-DF2": 1.17, "RPBE": 1.17, "BEEF-vdW": 1.23, "r²SCAN+rVV10": 1.35, "range": "0.18 eV, 15% of their mean size", "signs": "agree"}, "in_rev-vdW-DF2": {"move_off_the_site_Å": 0.05, "height_over_the_clean_face's_outermost_atoms_Å": -3.96, "nearest_neighbours_Å": {"Ni": [2.52, 2.52, 2.52, 2.52, 2.52, 2.52, 2.55, 2.55, 2.55, 2.56, 2.56, 2.56]}, "bader_charge_e": -0.16, "largest_move_of_a_film_atom_Å": 0.14, "change_of_the_cell's_moment_μB": -0.9, "it_and_its_neighbours_Å": "Ag 0.00 0.00 -3.96; Ni -1.26 -2.18 -3.97; Ni -2.52 0.00 -3.97; Ni -1.26 2.18 -3.97; Ni 1.26 2.18 -3.97; Ni 1.26 -2.18 -3.97; Ni 2.52 0.00 -3.97; Ni -1.26 0.73 -6.06; Ni 0.00 -1.46 -6.06; Ni 1.26 0.73 -6.06; Ni 0.00 1.46 -1.86; Ni -1.26 -0.73 -1.86; Ni 1.26 -0.73 -1.86"}}], "run_times": ["rev-vdW-DF2 single points on a crystal at several volumes in VASP, 2 runs (1 atoms): 347 to 356 s each on 16 vCPUs (AMD EPYC).", "RPBE single points on a crystal at several volumes in VASP, 2 runs (1 atoms): 27 to 41 s each on 16 vCPUs (AMD EPYC).", "BEEF-vdW single points on a crystal at several volumes in VASP, 2 runs (1 atoms): 380 to 414 s each on 16 vCPUs (AMD EPYC).", "r²SCAN+rVV10 single points on a crystal at several volumes in VASP, 2 runs (1 atoms): 106 to 118 s each on 16 vCPUs (AMD EPYC).", "a search with the learned potential PET-MAD, 4 runs (54 atoms): 41 to 63 s each on 16 vCPUs (AMD EPYC, Intel Xeon).", "rev-vdW-DF2 relaxation of a slab in VASP, with the learned potential PET-MAD choosing the steps, 5 runs (54 atoms): 1,696 to 2,078 s each on 16 vCPUs (AMD EPYC, Intel Xeon).", "rev-vdW-DF2 single point on a slab in VASP, with Bader's charges by critic2, 4 runs (54 atoms): 1,556 to 5,305 s each on 16 vCPUs (AMD EPYC, Intel Xeon).", "RPBE, BEEF-vdW and r²SCAN+rVV10 single points on a slab in VASP, 4 runs (54 atoms): 8,251 to 19,884 s each on 16 vCPUs (AMD EPYC, Intel Xeon)."]}